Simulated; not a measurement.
{"formula": "Fe2VGa", "space_group": "P4/mmm", "property": "magnetic ordering temperature, exchange couplings and magnons", "method": {"name": "r²SCAN linear response, with a classical Monte Carlo", "program": "The DFT code and UppASD 6.0.2"}, "notes": ["The spins are turned slightly, with all the electrons free to relax, and the energy is mapped on E = −Σ J e·e over pairs of unit vectors, so a positive J favours parallel spins.", "The Curie–Weiss temperature is much rougher than an ordering temperature, and can have the wrong sign where couplings compete.", "A coupling's neighbours are the number of such pairs that an atom of its first site has, on average.", "The remaining notes are on the crystal's structure and ground state.", "r²SCAN puts the magnetic metals Cr, Fe and Co too low in energy beside many of their compounds, so one that has been made can seem unstable, most of all where that element is among its competing phases.", "r²SCAN can give a metal moments that are too large, or that the real one lacks, and can choose the wrong order."], "caution": "Some of these results are doubtful; see the notes after them.", "values": {"neel_temperature_K": 754, "mean_field_temperature_K": 1050, "curie_weiss_temperature_K": 797, "model_keeps_the_order": true, "magnon_bandwidth_meV": 538, "fastest_magnon_speed_km_per_s": 29, "mean_spins_by_hirshfeld_partitioning_μB": {"Fe": 2.11}, "chief_couplings": [{"pair": "Fe–Fe", "distance_Å": 2.86, "neighbours": 4, "spins": "parallel", "J_meV": 60.6}, {"pair": "Fe–Fe", "distance_Å": 2.99, "neighbours": 2, "spins": "opposed", "J_meV": 45.5}, {"pair": "Fe–Fe", "distance_Å": 4.05, "neighbours": 4, "spins": "parallel", "J_meV": -9.1}, {"pair": "Fe–Fe", "distance_Å": 4.14, "neighbours": 8, "spins": "opposed", "J_meV": -20.4}, {"pair": "Fe–Fe", "distance_Å": 5.03, "neighbours": 4, "spins": "opposed", "J_meV": 11.1}, {"pair": "Fe–Fe", "distance_Å": 5.03, "neighbours": 4, "spins": "opposed", "J_meV": -1.9}, {"pair": "Fe–Fe", "distance_Å": 5.72, "neighbours": 4, "spins": "parallel", "J_meV": -3.8}, {"pair": "Fe–Fe", "distance_Å": 5.98, "neighbours": 2, "spins": "parallel", "J_meV": 6.2}]}, "structure": {"cell": {"a": 4.046, "c": 2.99}, "sites": [["Fe", "2e", 0, 0.5, 0.5], ["V", "1a", 0, 0, 0], ["Ga", "1c", 0.5, 0.5, 0]], "relaxed_in": "r²SCAN", "starting_structure": "a calculated one from the Open Quantum Materials Database"}, "ground_state": {"method": "r²SCAN", "program": "dft", "energy_above_hull_meV_per_atom": 78, "magnetic_order": "antiferromagnetic"}, "notes_on_the_results": {"notes": ["In this calculation it is a metal. The spins of Fe are given the atoms' own moments, by Hirshfeld's partitioning, since the DFT code's figure for the moment that turns with each is much smaller, or of the other sign. The magnons depend on that choice, and are rough.", "All of one atom's couplings add up to: Fe +271 meV. In such a sum each counts as positive where it favours this order. The model fades them out between 12 and 24 Å, and each sum is of the faded ones, though the chief couplings are given whole. In the model, parallel spins lie 33 meV per spin above this order, with the structure held.", "In the model this order is stable against every small turn, so no spiral, canting or other order lies lower.", "Couplings that oppose this order cancel 48% of those that favour it. The Monte Carlo's figure is sensitive to errors in that share.", "The magnons are from linear spin-wave theory without anisotropy. The higher magnons would be broadened by the electrons' spin flips.", "The response is on a k-mesh of 864 points, with a smearing of 0.1 eV.", "A metal's distant couplings converge slowly. In our test on 142 metals of up to 16 atoms, by the force theorem, a k-mesh 1.5 times as fine, with the couplings faded out by 36 Å, changed the mean-field temperature by a median 1%. It changed those stiffnesses and magnon speeds that we would give as values by a median 3%, and one in ten by over 14%, and it reversed the order's stability against small turns in 9 of the metals.", "The remaining notes are on the crystal's structure and ground state.", "Another structure of this formula, one from the Materials Project in space group Fm-3m, lies 60 meV per atom below the crystal."]}, "run_times": {"this_property": ["r²SCAN single point (8 atoms, 150 k-points, spin-polarised, light settings): 5 s on 4 vCPUs (AMD EPYC).", "r²SCAN single point with exchange couplings (8 atoms, 864 k-points, spin-polarised): 31 min on 4 vCPUs (Intel Xeon).", "UppASD, classical Heisenberg Monte Carlo temperature scan with the model's ground state and spin waves (4 spins and 4,728 couplings per cell, supercells of some thousands of spins): 8.5 min on 4 vCPUs (AMD EPYC).", "Together these used 2.6 vCPU-hours."]}}